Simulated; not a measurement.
{"formula": "Sr2PrCu2GaO7", "space_group": "Ima2", "property": "magnetic ground state among collinear orders", "method": {"name": "r²SCAN+U (U = 3 eV on Cu)", "program": "our DFT code", "known_error": "It can choose the wrong order, or give one to a crystal that really has none, and on three antiferromagnets of divalent Cu in our tests, r²SCAN with a U made the strongest coupling 1.3 to 1.9 times the measured one. Its competing phases and elements may have used one too. Put on one zero, their energies agreed within 0.13 meV per atom in nine of ten, but about one magnetic run in fifty ended in another state."}, "notes": ["The moments are spins alone, and a site's is that within a sphere whose radius is about 0.4 of its atom's shortest bond.", "Pr is calculated as trivalent, with its 4f electrons held in the core, so their moment and levels are left out. Its PAW file is pslibrary's, regenerated with an added f projector that was set by agreement with VASP.", "Pr's filled 4f level can really lie above the anions' bands, and narrow the gap greatly.", "In our tests on ten oxides and oxychlorides of divalent Cu, the gap in r²SCAN with a U missed measured ones by 0.4 eV on average, and was from 1.0 too narrow to 0.4 too wide."], "caution": "Some of these results are doubtful; see the notes after them.", "structure": {"cell": {"a": 22.993, "b": 5.569, "c": 5.456}, "sites": [["Sr", "8c", 0.1527, 0.0183, 0], ["Pr", "4a", 0, 0, 0.0039], ["Cu", "8c", 0.078, 0.5011, 0.0042], ["Ga", "4b", 0.25, 0.5711, 0.9659], ["O", "4b", 0.25, 0.6263, 0.6226], ["O", "8c", 0.0669, 0.248, 0.2528], ["O", "8c", 0.0696, 0.7505, 0.755], ["O", "8c", 0.1776, 0.0485, 0.5302]], "relaxed_in": "r²SCAN+U (U = 3 eV on Cu)", "starting_structure": "a calculated one from the Materials Project"}, "values": {"magnetic_order_without_4f_moments": "antiferromagnetic", "kind_of_order_is_decided_in_this_method": true, "net_moment_without_4f_moments_μB_per_formula_unit": 0.0, "site_moments_without_4f_moments_μB": {"Cu": [0.6, -0.6]}, "list_of_orders": [{"order": "spins opposed in all of the Cu–Cu pairs at 3.63 Å, all at 3.90 Å, all at 3.91 Å and all at 7.86 Å", "energy_meV_per_magnetic_atom": -162}, {"order": "the ground state's order (spins opposed in all of the Cu–Cu pairs at 3.63 Å, all at 3.90 Å, all at 3.91 Å and none at 7.86 Å)", "energy_meV_per_magnetic_atom": -162}, {"order": "spins opposed in none of the Cu–Cu pairs at 3.63 Å, all at 3.90 Å, all at 3.91 Å and all at 7.86 Å", "energy_meV_per_magnetic_atom": -160}, {"order": "spins opposed in none of the Cu–Cu pairs at 3.63 Å, all at 3.90 Å, all at 3.91 Å and none at 7.86 Å", "energy_meV_per_magnetic_atom": -160}, {"order": "parallel spins", "energy_meV_per_magnetic_atom": 0}]}, "ground_state": {"method": "r²SCAN+U", "program": "our DFT code", "energy_above_hull_meV_per_atom": 0}, "notes_on_the_results": {"notes": ["By their coarse meshes of k-points, the list's energies can be several meV off.", "Spins are opposed in all of the Cu–Cu pairs at 3.59 Å and in all at 3.89 Å. The pairs that O bridges at over 140° are Cu–O–Cu at 3.89 Å (169°) and 3.91 Å (165°), all opposed.", "This is the lowest state found from 14 collinear starts. The list's distances and energies, per Cu, are from rougher runs with fewer k-points, on the structure relaxed from parallel spins. With the two compared states relaxed and with the full k-points, this state lies 166 meV per Cu below parallel spins. The list leaves out further states, from −110 up. In the list, the state at 0 is a metal.", "The electrons with a U may settle in several states, and this is the lowest that a search found in this cell."]}}